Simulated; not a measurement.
{"formula": "Ca3AgAu6Ge4", "space_group": "Imm2", "property": "relaxed structure and formation energy", "method": {"name": "r²SCAN", "program": "our DFT code", "known_error": "On alloys and other crystals with few anions or none in our tests, it missed measured formation enthalpies by 0.05 eV per atom and volumes by 1.5% on average. Its competing phases and elements may have used any of our builds. Put on one zero, their energies agreed within 0.13 meV per atom in nine of ten, but about one magnetic run in fifty ended in another state."}, "notes": ["A learned potential took the relaxation's first steps, and DFT finished it. No distortion of lower symmetry was looked for, except any that an order of spins or orbitals brings, so the crystal may be unstable against one.", "The values with spin–orbit coupling rest on a further run, with no atom moved. All the others leave it out. In our tests on six compounds, our DFT code and VASP differed by 0.01 eV per atom on average in the coupling's effect on the formation energy.", "The hull is built from a list of measured and predicted phases of these elements, in the same method. Most of those were relaxed by a learned potential and then loosely by DFT, which in a few left the potential's cell as it was.", "In our tests the cohesive energies of 22 transition metals missed by 0.4 eV per atom on average, and a compound carries its elements' errors in proportion.", "The states at the Fermi level are averaged over about 0.1 eV.", "A label such as Ca1 counts that element's sites, in the structure's order.", "The formation energy is relative to fcc Ca, fcc Ag, fcc Au and diamond Ge.", "Our list of phases has no other structure of this formula, so none was compared."], "structure": {"cell": {"a": 4.426, "b": 13.209, "c": 9.588}, "sites": [["Ca", "2a", 0, 0, 0], ["Ca", "4d", 0, 0.3074, 0.0024], ["Ag", "2b", 0, 0.5, 0.1961], ["Au", "2a", 0, 0, 0.5017], ["Au", "2b", 0, 0.5, 0.8125], ["Au", "4d", 0, 0.1341, 0.7388], ["Au", "4d", 0, 0.3423, 0.6178], ["Ge", "4d", 0, 0.1324, 0.2756], ["Ge", "4d", 0, 0.3203, 0.3551]], "relaxed_in": "r²SCAN", "before_relaxation": {"source": "a calculated one, made by putting other elements into a structure from the Materials Project or the Crystallography Open Database and relaxing it with the learned potential PET-OMat", "space_group": "Imm2", "cell": {"a": 4.441, "b": 13.256, "c": 9.797}, "sites": [["Ca", "2a", 0, 0, 0], ["Ca", "4d", 0, 0.3085, 0.0055], ["Ag", "2b", 0, 0.5, 0.1998], ["Au", "2a", 0, 0, 0.5042], ["Au", "2b", 0, 0.5, 0.814], ["Au", "4d", 0, 0.135, 0.7399], ["Au", "4d", 0, 0.3427, 0.6161], ["Ge", "4d", 0, 0.1302, 0.2766], ["Ge", "4d", 0, 0.3194, 0.3577]]}}, "values": {"formation_energy_eV_per_atom": -0.514, "energy_above_hull_meV_per_atom": 20, "cohesive_energy_eV_per_atom": 3.74, "band_gap_eV": 0.0, "states_at_fermi_level_per_eV_per_atom": 0.31, "unenhanced_sommerfeld_coefficient_mJ_per_K2_per_mol_of_atoms": 0.72, "density_g_per_cm3": 10.08, "volume_Å3_per_atom": 20.02, "magnetic_order": "none", "formation_energy_with_spin_orbit_eV_per_atom": -0.525, "band_gap_with_spin_orbit_eV": 0.0, "states_at_fermi_level_with_spin_orbit_per_eV_per_atom": 0.31, "dimensions_of_bonding": 3, "is_polar": true, "nearest_neighbours_Å": {"Au–Ge": 2.54, "Ge–Ge": 2.6, "Au–Au": 2.8, "Ag–Ge": 2.82, "Ca–Au": 3.07, "Ca–Ge": 3.12}, "neighbours": {"Ca1": "6 Au (2 at 3.07 and 4 at 3.24 Å), 6 Ge (2 at 3.17 and 4 at 3.53 Å) and 2 Ag at 3.66 Å", "Ca2": "6 Ge at 3.12 to 3.49 Å, 8 Au at 3.13 to 3.41 Å and 1 Ag at 3.15 Å", "Ag": "2 Ge at 2.82 Å, 6 Au (4 at 2.86 and 2 at 2.89 Å) and 4 Ca (2 at 3.15 and 2 at 3.66 Å)", "Au1": "2 Ge at 2.79 Å, 4 Au (2 at 2.86 and 2 at 2.88 Å), 2 Ag at 2.89 Å and 4 Ca at 3.37 Å", "Au2": "4 Au (2 at 2.80 and 2 at 2.86 Å), 4 Ge at 2.84 Å and 2 Ca at 3.13 Å", "Au3": "2 Ge at 2.55 Å (120° apart), 2 Ag at 2.86 Å, 2 Au at 2.88 and 2.98 Å and 4 Ca (1 at 3.07, 2 at 3.26 and 1 at 3.41 Å)", "Au4": "3 Ge (1 at 2.54 and 2 at 2.70 Å), 2 Au at 2.80 and 2.98 Å and 4 Ca (2 at 3.17 and 2 at 3.24 Å)", "Ge1": "1 Ge at 2.60 Å, 5 Au (2 at 2.70, 1 at 2.79 and 2 at 2.84 Å) and 4 Ca (1 at 3.17, 2 at 3.20 and 1 at 3.49 Å)", "Ge2": "3 Au (1 at 2.54 and 2 at 2.55 Å), 1 Ge at 2.60 Å, 1 Ag at 2.82 Å and 5 Ca (2 at 3.12, 1 at 3.39 and 2 at 3.53 Å)"}, "lowest_mixture_of_other_formulas": [{"formula": "CaAuGe", "space_group": "Pnma", "share_of_atoms": 0.402, "formation_energy_eV_per_atom": -0.788, "structure_is_from": "the Materials Project"}, {"formula": "Ca3Au9Ge2", "space_group": "Pnnm", "share_of_atoms": 0.375, "formation_energy_eV_per_atom": -0.557, "structure_is_from": "the Materials Project"}, {"formula": "Ag4Au3", "space_group": "Immm", "share_of_atoms": 0.125, "formation_energy_eV_per_atom": -0.074, "structure_is_from": "Alexandria"}, {"formula": "Ge", "share_of_atoms": 0.098}], "energy_above_that_mixture_meV_per_atom": 20}, "notes_on_the_results": {"notes": ["No lower state came from starting with parallel spins."]}, "run_times": {"relaxation_and_ground_state": ["The learned potential PET-MAD, first guess at the structure, which DFT may not use (14 atoms): 13 s on 4 vCPUs (Intel Xeon).", "Our DFT code, r²SCAN single point, 2 runs (14 atoms): 30 s (135 k-points, light settings) and 37 s (45 k-points, spin-polarised) on 4 vCPUs (AMD EPYC).", "Our DFT code, r²SCAN single point, 3 runs (14 atoms): from 13 s (135 k-points, spin-polarised, light settings) to 21 s (324 k-points) on 16 vCPUs (AMD EPYC), summing to 47 s.", "Our DFT code, r²SCAN relaxation (14 atoms, 135 k-points, 5 steps): 22 s on 16 vCPUs (AMD EPYC).", "Our DFT code, r²SCAN single point with band energies (14 atoms, 160 k-points, bands at 135 k-points): 38 s on 16 vCPUs (AMD EPYC).", "Our DFT code, r²SCAN single point with density of states (14 atoms, 81 k-points, 648-point k-mesh for the density of states): 26 s on 16 vCPUs (AMD EPYC).", "Our DFT code, r²SCAN+SOC single point with density of states (14 atoms, 81 k-points, 648-point k-mesh for the density of states): 83 s on 16 vCPUs (AMD EPYC).", "Together these used 63 vCPU-minutes."]}}